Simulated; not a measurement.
{"material": "amorphous Ge₄₄Se₃₂Te₂₄", "family": "selector and phase-change alloys", "design": {"base": "Ge", "second": "Te", "second_percent": 24, "third": "Se", "third_percent": 32, "fourth": null, "fourth_percent": 0}, "nominal_atomic_percent": {"Ge": 44.0, "Se": 32.0, "Te": 24.0}, "method": "One cell of this glass, which learned potentials quenched from the melt and DFT then relaxed. One cell's values scatter about the glass's. The melts were cooled under a load, which was chosen to bring six trial glasses near their measured densities. So fast a quench leaves more disorder than a real glass has, and the composition may really crystallise or unmix. The cells were relaxed in r²SCAN+rVV10 at one k-point, without spin, first by VASP and then more tightly by our DFT code, which moved this cell's atoms by up to 0.05 Å. The density, the neighbours, the spectrum and HSE06's levels are our DFT code's, of the cells as it left them. The moduli, the formation energy and any dielectric constant are VASP's, of the cells as VASP had left them. A cell counts as relaxed if no force is over 0.15 eV/Å. A learned potential proposes how the ions follow a strain or a field, and directions in which it slides are pinned. That can leave one cell's modulus a fifth too high. The moduli are Voigt's averages, an upper bound. Neighbours are counted within 0.4 Å of the sum of their covalent radii but not across four-membered rings, and their means are over the atoms. The mean bond length averages each kind of bond's median. The formation energy is from the elements' crystals and molecules, whose runs had their own cutoff and k-meshes, with no correction. The electrons' responses are plain r²SCAN's. The spectrum is our DFT code's, of independent electrons on a 2×2×2 mesh, with the empty bands raised by HSE06's shift. Tauc's line is fitted where α is 100,000 to 400,000 per cm. The index is at 1550 nm, from that spectrum alone. The index leaves out the defects' absorption, below the Tauc gap or under 0.25 eV in r²SCAN. From that cut up to the foot of the range of Tauc's fit, or to 0.2 eV above the cut if that is higher, ε₂ is capped by a curve of Tauc's form, (1 − cut/E)², which is scaled to meet the spectrum there, so that ε₂ falls to zero with no step. That shape is a choice. The cut, and the share of ε₂ that the cap keeps, are the whole glass's. A nearly gapless cell's index can be a fifth from the others'. In plain r²SCAN this cell's gap is 0.32 eV at Γ, but 0.17 eV on the spectrum's mesh, so a gap at Γ overstates its band gap.", "check_against_measurements": {"summary": "Against measurements on chalcogenide films and glasses, this method's mean error, and its root-mean-square error in a change, were: density 3% low and 4% (32 cases, and 1 with no value); Young's modulus 14% low and 20% (32 cases); index 7% high and 11% (18 cases); dielectric constant κ 4% high and 24% (8 cases, and 2 with no value); Tauc gap 22% low and 29% (27 cases). Over amorphous materials of all sorts, they were 1% high and 2% for 50 bond lengths, and 1% high and 13% for 53 coordination numbers. Between like materials the Tauc gap did no better than predicting no change. There were too few cases to judge dielectric constant κ. No formation energy or thermal conductivity was compared. The check didn't have the cap on the spectrum, or our DFT code's relaxation, spectra and levels, so the errors with those are untested.", "properties": {"density": {"bar": "met", "least_change_taken_as_resolved": "10%"}, "Young's modulus": {"bar": "missed, with an error in a change of 20%, against a bar of 13% and 44% for predicting no change", "least_change_taken_as_resolved": "22%"}, "refractive index": {"bar": "missed, with an error in a change of 11%, against a bar of 3.5% and 22% for predicting no change", "least_change_taken_as_resolved": "13%"}, "mean bond length": {"bar": "missed, with an error in a change of 2.7% among films, against a bar of 2% and 22% for predicting no change", "least_change_taken_as_resolved": "4%"}, "mean coordination number": {"bar": "missed, with an error in a change of 13% (15% among films), against a bar of 10% and 69% for predicting no change", "least_change_taken_as_resolved": "17%"}}, "failed": {"Tauc gap, between like materials": "an error in a change of 29%, against a bar of 9% and 24% for predicting no change"}}, "atoms_in_the_cell": {"Ge": 44, "Se": 32, "Te": 24}, "density_g_per_cm3": 5.084, "youngs_modulus_gpa": null, "mean_coordination": 2.84, "mean_bond_length_angstrom": 2.546, "formation_energy_ev_per_atom": -0.061, "refractive_index": 3.981, "tauc_gap_ev": 0.512, "bulk_modulus_gpa": null, "shear_modulus_gpa": null, "hse06_gap_between_levels_at_gamma_ev": 0.542, "failures": ["It gave no response to a field. As VASP had left it, its gap in r²SCAN is under 0.25 eV, which is too narrow for a finite field."], "structure_from_the_learned_potential": {"cubic_cell_side_angstrom": 14.182, "positions_angstrom": {"Ge": [[13.485, 3.971, 6.834], [6.142, 8.054, 3.889], [9.772, 11.869, 6.54], [12.808, 5.306, 12.474], [9.551, 12.993, 0.921], [7.787, 4.485, 7.924], [13.24, 13.659, 11.884], [9.829, 3.031, 5.593], [6.815, 7.867, 9.889], [11.53, 6.263, 4.594], [11.352, 10.083, 5.469], [4.69, 4.384, 5.708], [1.739, 0.159, 2.42], [4.272, 5.77, 12.058], [3.216, 0.125, 13.07], [6.319, 12.286, 10.139], [12.832, 13.209, 0.097], [6.444, 1.406, 4.478], [10.998, 9.627, 2.279], [14.155, 11.277, 7.504], [9.608, 12.751, 11.001], [10.076, 6.936, 10.764], [2.682, 13.594, 5.911], [1.451, 11.831, 10.704], [4.556, 12.337, 14.115], [11.277, 5.826, 2.073], [7.767, 14.149, 13.577], [12.235, 12.823, 8.436], [4.804, 9.817, 7.128], [4.21, 10.225, 1.303], [2.319, 3.929, 4.994], [4.596, 12.426, 7.067], [10.804, 2.127, 13.666], [7.532, 5.951, 3.522], [5.192, 2.454, 0.384], [0.067, 7.003, 3.604], [4.828, 4.692, 9.884], [1.421, 4.584, 10.588], [7.928, 4.914, 12.949], [1.451, 1.594, 5.676], [6.627, 11.655, 3.697], [13.252, 7.133, 8.849], [1.889, 8.605, 12.29], [2.218, 8.372, 3.163]], "Se": [[3.683, 13.924, 3.741], [2.998, 3.226, 9.425], [2.13, 5.081, 12.788], [2.963, 10.892, 12.191], [5.503, 5.099, 13.956], [0.075, 1.868, 7.626], [5.097, 1.416, 12.316], [3.973, 7.235, 4.428], [13.389, 11.339, 11.3], [10.512, 4.739, 11.584], [4.388, 13.344, 9.299], [1.315, 6.806, 9.574], [3.049, 10.639, 3.365], [12.772, 10.684, 3.645], [11.399, 0.461, 1.416], [8.942, 1.482, 4.147], [6.84, 9.623, 5.554], [0.037, 0.997, 3.803], [0.936, 12.02, 5.434], [9.124, 5.399, 5.268], [7.939, 13.891, 9.628], [5.91, 4.224, 3.507], [4.259, 8.091, 11.689], [1.168, 5.375, 6.491], [6.694, 10.233, 8.821], [9.709, 2.815, 7.905], [11.329, 13.711, 6.415], [1.913, 10.621, 8.746], [10.025, 8.386, 4.38], [11.982, 5.212, 8.188], [12.203, 8.044, 10.779], [13.662, 3.382, 11.004]], "Te": [[12.458, 3.853, 0.712], [2.981, 7.998, 0.664], [4.93, 6.243, 7.718], [6.619, 9.241, 1.605], [1.358, 0.295, 10.862], [7.099, 3.594, 10.418], [8.838, 6.484, 1.269], [8.368, 2.659, 0.452], [6.611, 11.473, 12.643], [1.441, 4.79, 2.691], [12.952, 7.667, 1.222], [8.363, 8.267, 12.148], [0.797, 12.222, 1.188], [13.456, 8.738, 6.697], [11.412, 0.589, 10.424], [6.877, 13.277, 6.011], [9.292, 11.956, 3.351], [12.234, 3.347, 4.629], [5.685, 2.33, 6.924], [10.469, 10.924, 9.033], [11.19, 11.224, 13.915], [9.045, 7.11, 8.412], [6.172, 13.838, 1.545], [2.262, 1.964, 0.586]]}}, "structure_relaxed_by_dft": {"cubic_cell_side_angstrom": 14.21, "positions_angstrom": {"Ge": [[13.481, 3.94, 6.869], [6.111, 8.071, 3.875], [9.848, 11.9, 6.696], [12.833, 5.293, 12.569], [9.513, 12.96, 0.929], [7.805, 4.407, 7.996], [13.259, 13.772, 12.006], [9.782, 3.018, 5.591], [6.885, 8.014, 9.893], [11.566, 6.326, 4.776], [11.434, 10.069, 5.602], [4.693, 4.453, 5.639], [1.675, 0.117, 2.482], [4.312, 5.783, 12.008], [3.211, 0.18, 13.168], [6.341, 12.419, 10.091], [12.856, 13.235, 0.184], [6.406, 1.372, 4.43], [10.947, 9.619, 2.341], [14.105, 11.204, 7.506], [9.633, 12.852, 11.038], [10.145, 7.02, 10.826], [2.666, 13.544, 5.874], [1.444, 11.833, 10.734], [4.501, 12.291, 13.994], [11.348, 5.82, 2.187], [7.829, 14.172, 13.529], [12.508, 13.089, 8.481], [4.865, 9.879, 7.198], [4.218, 10.207, 1.234], [2.309, 3.903, 4.983], [4.609, 12.475, 7.046], [10.812, 2.062, 13.685], [7.518, 5.984, 3.584], [5.282, 2.49, 0.331], [14.208, 7.033, 3.607], [4.854, 4.683, 9.846], [1.419, 4.541, 10.608], [7.953, 4.899, 12.967], [1.478, 1.564, 5.724], [6.608, 11.614, 3.741], [13.279, 7.088, 8.866], [1.927, 8.614, 12.226], [2.162, 8.464, 3.17]], "Se": [[3.677, 13.961, 3.698], [3.005, 3.249, 9.362], [2.212, 5.046, 12.783], [3.086, 10.886, 12.089], [5.55, 5.142, 13.921], [0.092, 1.85, 7.669], [4.948, 1.539, 12.266], [3.921, 7.352, 4.514], [13.446, 11.411, 11.467], [10.536, 4.81, 11.652], [4.424, 13.499, 9.224], [1.312, 6.752, 9.596], [3.097, 10.721, 3.279], [12.734, 10.701, 3.675], [11.34, 0.404, 1.481], [8.89, 1.566, 4.059], [6.847, 9.644, 5.529], [14.205, 0.951, 3.893], [0.989, 11.934, 5.42], [9.061, 5.381, 5.369], [7.992, 13.976, 9.573], [5.833, 4.318, 3.431], [4.295, 8.108, 11.66], [1.122, 5.349, 6.456], [6.817, 10.387, 8.774], [9.655, 2.711, 7.902], [11.371, 13.768, 6.47], [1.902, 10.649, 8.775], [10.067, 8.368, 4.456], [12.009, 5.132, 8.299], [12.298, 8.06, 10.818], [13.7, 3.343, 11.121]], "Te": [[12.412, 3.822, 0.729], [2.899, 8.015, 0.647], [5.017, 6.274, 7.681], [6.619, 9.192, 1.54], [1.451, 0.256, 11.006], [7.078, 3.474, 10.466], [8.881, 6.406, 1.348], [8.334, 2.65, 0.418], [6.634, 11.52, 12.563], [1.437, 4.83, 2.692], [12.989, 7.678, 1.212], [8.427, 8.421, 12.144], [0.808, 12.192, 1.218], [13.542, 8.531, 6.619], [11.405, 0.682, 10.53], [6.873, 13.302, 5.959], [9.289, 11.972, 3.363], [12.193, 3.275, 4.685], [5.696, 2.365, 6.84], [10.761, 11.115, 9.174], [11.24, 11.259, 13.92], [9.086, 7.113, 8.469], [6.073, 13.883, 1.367], [2.22, 1.925, 0.667]]}}, "structure_as_vasp_had_left_it": {"cubic_cell_side_angstrom": 14.228, "positions_angstrom": {"Ge": [[13.501, 3.955, 6.865], [6.13, 8.078, 3.899], [9.856, 11.908, 6.674], [12.85, 5.317, 12.561], [9.541, 12.973, 0.921], [7.808, 4.411, 8.005], [13.267, 13.774, 11.988], [9.803, 3.017, 5.6], [6.878, 8.021, 9.936], [11.565, 6.314, 4.76], [11.455, 10.078, 5.592], [4.704, 4.457, 5.649], [1.688, 0.141, 2.479], [4.311, 5.791, 12.028], [3.186, 0.166, 13.18], [6.323, 12.428, 10.129], [12.881, 13.26, 0.156], [6.42, 1.367, 4.444], [10.979, 9.627, 2.328], [14.147, 11.223, 7.526], [9.625, 12.849, 11.069], [10.151, 7.036, 10.831], [2.678, 13.577, 5.882], [1.448, 11.836, 10.748], [4.515, 12.318, 14.05], [11.361, 5.825, 2.171], [7.843, 14.18, 13.541], [12.505, 13.091, 8.493], [4.859, 9.889, 7.212], [4.233, 10.225, 1.261], [2.319, 3.914, 4.987], [4.613, 12.49, 7.062], [10.822, 2.092, 13.675], [7.534, 5.99, 3.584], [5.276, 2.462, 0.332], [0.006, 7.046, 3.633], [4.855, 4.687, 9.865], [1.415, 4.549, 10.615], [7.948, 4.903, 12.983], [1.485, 1.579, 5.73], [6.633, 11.627, 3.756], [13.301, 7.107, 8.861], [1.919, 8.616, 12.264], [2.177, 8.464, 3.185]], "Se": [[3.689, 13.981, 3.697], [3.006, 3.249, 9.378], [2.201, 5.058, 12.796], [3.059, 10.899, 12.15], [5.542, 5.127, 13.941], [0.09, 1.863, 7.673], [4.946, 1.51, 12.283], [3.938, 7.353, 4.536], [13.449, 11.412, 11.448], [10.543, 4.827, 11.664], [4.418, 13.522, 9.24], [1.312, 6.765, 9.607], [3.101, 10.727, 3.305], [12.767, 10.709, 3.669], [11.364, 0.417, 1.448], [8.91, 1.56, 4.07], [6.863, 9.655, 5.554], [0.004, 0.963, 3.895], [0.989, 11.972, 5.435], [9.085, 5.386, 5.369], [7.975, 13.994, 9.624], [5.853, 4.314, 3.443], [4.293, 8.122, 11.682], [1.128, 5.368, 6.458], [6.8, 10.396, 8.808], [9.674, 2.719, 7.913], [11.398, 13.767, 6.458], [1.926, 10.647, 8.793], [10.082, 8.378, 4.448], [12.018, 5.161, 8.283], [12.308, 8.075, 10.812], [13.704, 3.355, 11.112]], "Te": [[12.447, 3.839, 0.716], [2.926, 8.021, 0.662], [5.021, 6.28, 7.699], [6.637, 9.21, 1.566], [1.432, 0.244, 10.975], [7.082, 3.471, 10.476], [8.89, 6.415, 1.339], [8.344, 2.654, 0.413], [6.632, 11.524, 12.601], [1.443, 4.833, 2.694], [13.016, 7.688, 1.22], [8.458, 8.461, 12.162], [0.811, 12.231, 1.216], [13.585, 8.561, 6.62], [11.385, 0.677, 10.558], [6.891, 13.316, 5.988], [9.318, 11.989, 3.364], [12.211, 3.276, 4.679], [5.689, 2.357, 6.856], [10.743, 11.122, 9.174], [11.271, 11.267, 13.931], [9.071, 7.119, 8.481], [6.106, 13.902, 1.387], [2.235, 1.953, 0.66]]}}, "notes_on_the_results": {"why_null": "Values of youngs_modulus_gpa, bulk_modulus_gpa and shear_modulus_gpa that aren't known to be sound are left out."}, "run_times": ["melt and quench on a learned NEP in LAMMPS, and an anneal on PET-MAD-S 1.6, 6 runs (100 atoms): 1,082 to 1,120 s each on 4 vCPUs (AMD EPYC).", "r²SCAN+rVV10 relaxation in our DFT code, 6 runs (100 atoms): 106 to 221 s each on 8 vCPUs (AMD EPYC, Intel Xeon).", "r²SCAN optical spectrum and HSE06 levels in our DFT code, 6 runs (100 atoms): 112 to 333 s each on 16 vCPUs (AMD EPYC, Intel Xeon)."]}